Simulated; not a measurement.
{"formula": "LaTiO3", "space_group": "R-3c", "property": "effective masses", "method": {"name": "r²SCAN+U without spin–orbit coupling or phonons, as the bare bands' conductivity masses, averaged over each edge's carriers at 300 K", "program": "The DFT code and BoltzTraP2 26.3.1"}, "notes": ["A carrier's mass is the harmonic mean over directions.", "The distance to the next band is the least at one k-point, among the states within 0.1 eV of the edge.", "The moments are held in their order, which a real crystal may have lost at 300 K. Another order, even of nearly the same energy, can halve or double a heavy mass.", "These masses can depend strongly on the U, and with the same U two codes differed by a quarter in one of our tests. Real carriers in such a crystal may hop as small polarons, which are left out.", "Coordinates of k are in the reciprocal axes of the conventional cell.", "The remaining notes are on the crystal's structure and ground state.", "r²SCAN+U can choose the wrong magnetic order, or give one to a crystal that really has none.", "A U can give moments to a compound with one d electron that really has none, as it does the metal SrVO₃, and VO₂, whose ions really pair.", "With a U, an order of the d orbitals can distort a crystal far more than it really does."], "caution": "Some of these results are doubtful; see the notes after them.", "values": {"electron_mass_mₑ": 1.5, "electron_masses_by_direction_mₑ": {"in the ab plane": 1.6, "along c": 1.5}, "electron_density_of_states_mass_mₑ": 2.3, "effective_density_of_conduction_states_at_300_K_per_cm3": 8.9e+19, "conduction_bottom_at": "Γ", "distance_to_the_next_conduction_band_of_its_spin_eV": 0.0, "hole_mass_mₑ": 5.8, "hole_masses_by_direction_mₑ": {"in the ab plane": 15, "along c": 2.6}, "hole_density_of_states_mass_mₑ": 11, "effective_density_of_valence_states_at_300_K_per_cm3": 9e+20, "valence_top_at": "zone-boundary point k = (0, 0, 1.5)", "distance_to_the_next_valence_band_of_its_spin_eV": "over 3"}, "structure": {"cell": {"a": 5.744, "c": 13.131}, "sites": [["La", "6a", 0, 0, 0.25], ["Ti", "6b", 0, 0, 0], ["O", "18e", 0.4198, 0, 0.25]], "relaxed_in": "r²SCAN+U (U = 1.4 eV on Ti)", "starting_structure": "a calculated one from the Open Quantum Materials Database"}, "ground_state": {"method": "r²SCAN+U", "program": "dft", "energy_above_hull_meV_per_atom": 11, "magnetic_order": "antiferromagnetic"}, "notes_on_the_results": {"notes": ["Two bands of one spin meet at the conduction bottom, to within 5 meV.", "Holes, whose edge lies at the zone-boundary point k = (0, 0, 1.5): 15.0 mₑ in the ab plane and 2.58 along c, with a harmonic mean of 5.77. Their density-of-states mass, with all bands and valleys, is 10.9 mₑ. At the edge's own wavevector, the next band of its spin lies 4.09 eV lower. Among the states within 0.1 eV of the edge, that vertical distance falls to about 3.13 eV.", "HSE06 puts the valence top near k = (0.07, 0.07, 1.5), so the holes' masses may differ from these.", "The gap of these bands, 1.09 eV, is well under HSE06's, 1.91, but HSE06 can overstate the gaps of such compounds, so either may be the nearer.", "The remaining notes are on the crystal's structure and ground state.", "The crystal's relaxation began in space group Imma with 10 atoms in the primitive cell, and didn't keep that symmetry, though it ended within 0.03 Å of some that it had lacked.", "The crystal lies 11 meV per atom above another structure of this formula, a measured one (COD 1532652) in space group Pnma.", "Against the structure on which the magnetic orders were first compared, the lowest one's relaxation strains the crystal by up to 3.9% and shifts atoms by up to 0.34 Å."], "on_the_method": {"known_error": "We have no test on magnets or on bands as narrow as its holes', whose masses depend strongly on the functional and the U, and whose real carriers often hop as small polarons."}}, "run_times": {"this_property": ["r²SCAN+U single point with band energies, 5 runs (10 atoms, 7×7×7 k-mesh, spin-polarised): from 22 s to 32 s (both of those: bands at 320 k-points) on 16 vCPUs (AMD EPYC), summing to 2.2 min.", "BoltzTraP2, band interpolation and Boltzmann transport (10 atoms, 6 bands, 635 irreducible k-points): 15 s on 4 vCPUs (AMD EPYC).", "Together these used 36 vCPU-minutes."]}}